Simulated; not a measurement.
{"formula": "KPuBr5", "space_group": "C2/c", "property": "magnetic ground state among collinear orders", "method": {"name": "r²SCAN+U (U = 1 eV on Pu)", "program": "dft", "known_error": "Our tests don't give its error for the magnetic order of a compound of Np or Pu, and it can choose the wrong order, or give one to a crystal that really has none."}, "notes": ["The moments are spins alone, and a site's is that within a sphere whose radius is about 0.4 of its atom's shortest bond.", "A label such as Br2 counts that element's sites, in the structure's order.", "The values with spin–orbit coupling rest on a further run, with no atom moved and the spins started along c. All the others leave it out. A small change in an actinide's spin doesn't show that the coupling matters little.", "The moments on plutonium are the spins alone, without the orbital moment, which opposes the spin and is usually as large or larger. The real moments on plutonium, and their order, may be quite different, or they may vanish."], "caution": "Some of these results are doubtful; see the notes after them.", "structure": {"cell": {"a": 12.586, "b": 8.595, "c": 11.21, "beta": 114.33}, "sites": [["K", "4e", 0, 0.4712, 0.25], ["Pu", "4a", 0, 0, 0], ["Br", "4e", 0, 0.0758, 0.25], ["Br", "8f", 0.0865, 0.294, 0.0076], ["Br", "8f", 0.2154, 0.1237, 0.6216]], "relaxed_in": "r²SCAN+U (U = 1 eV on Pu)", "starting_structure": "a calculated one from the Alexandria database"}, "values": {"magnetic_order": "ferromagnetic", "kind_of_order_is_decided_in_this_method": true, "net_moment_μB_per_formula_unit": 4.0, "magnetisation_T": 0.17, "site_moments_μB": {"Pu": 4.02, "Br2": -0.05, "Br3": -0.06}, "with_spin_orbit": {"sizes_of_spin_moments_μB": {"Pu": 3.81}, "net_spin_moment_μB_per_formula_unit": 3.86}, "without_it_on_the_same_k_points": {"sizes_of_spin_moments_μB": {"Pu": 4.02}, "net_spin_moment_μB_per_formula_unit": 4.0}, "list_of_orders": [{"order": "parallel spins", "energy_meV_per_magnetic_atom": 0}, {"order": "spins opposed in none of the Pu–Pu pairs at 5.60 Å and half at 7.62 Å", "energy_meV_per_magnetic_atom": 0.5}, {"order": "spins opposed in none of the Pu–Pu pairs at 5.60 Å and all at 7.62 Å", "energy_meV_per_magnetic_atom": 0.8}, {"order": "spins opposed in half of the Pu–Pu pairs at 5.60 Å and none at 7.62 Å", "energy_meV_per_magnetic_atom": 1.0}, {"order": "spins opposed in all of the Pu–Pu pairs at 5.60 Å and all at 7.62 Å", "energy_meV_per_magnetic_atom": 1.9}]}, "ground_state": {"method": "r²SCAN+U", "program": "dft", "energy_above_hull_meV_per_atom": 58}, "notes_on_the_results": {"notes": ["By their coarse meshes of k-points, the list's energies can be several meV off.", "The pairs that Br bridges at over 140° are Pu–Br–Pu at 5.60 Å (154°).", "This is the lowest state found from seven collinear starts. The list's distances and energies, per Pu, are from rougher runs with fewer k-points, on the structure relaxed from parallel spins. With the full k-points, and relaxed only where that promised a gain, the best other state lies 0.5 meV per Pu higher. The list leaves out further states, from +1.3 up.", "The electrons with a U may settle in several states, and this is the lowest that a search found in this cell."]}}